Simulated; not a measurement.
{"formula": "Ag2GaBS4", "space_group": "I-4", "property": "point defect", "of": {"defect": "Si on Ga's site"}, "method": {"name": "DD-RSH-CAM supercell at one k-point, with the atoms held where r²SCAN left them after a search in PBEsol, and corrected for its size", "program": "VASP 6.6.1, with our DFT code for the band gap and the permittivities, and pydefect 0.10.1 for the correction", "known_error": "Seventeen donors' levels were 0.19 eV from measured ones on average, but the six deeper than 0.1 eV were 0.4 off and the worst 1.7."}, "notes": ["Charges from +1 to −1 were calculated, in a supercell of 48 atoms whose images lie 10.1 Å apart. There, at one mean-value k-point, away from Γ, VASP relaxed ten defect structures with PBEsol, and then, with r²SCAN, the best at each charge that the defect held. A relaxation stops, often at its first step in the second functional, once it is predicted to gain under 4 meV more in the first or 8 meV in the second, and that gain is counted. One that runs out of steps may have up to 50 meV left. The size correction (after Kumagai and Oba) uses a static permittivity of 9.0 to 9.5 by axis.", "Only the nearest neighbours are listed, so longer bonds may be left out.", "The remaining notes are on the crystal's structure and ground state.", "r²SCAN puts Cu's and Ag's filled d levels too high, so such a compound's gap is typically 0.6 to 1.1 eV too narrow, and can close."], "structure": {"cell": {"a": 5.611, "c": 9.543}, "sites": [["Ag", "2a", 0, 0, 0], ["Ag", "2c", 0, 0.5, 0.25], ["Ga", "2b", 0, 0, 0.5], ["B", "2d", 0, 0.5, 0.75], ["S", "8g", 0.1853, 0.2802, 0.637]], "relaxed_in": "r²SCAN", "starting_structure": "a calculated one from the Alexandria database"}, "values": {"host_band_gap_eV": 3.23, "stable_charges": [1, -1], "transition_levels": [{"charges": "+1/-1", "above_valence_band_eV": 2.45, "below_conduction_band_eV": 0.78}]}, "ground_state": {"method": "r²SCAN", "program": "our DFT code", "energy_above_hull_meV_per_atom": 20, "magnetic_order": "none"}, "notes_on_the_results": {"notes": ["VASP then ran DD-RSH-CAM on three of the defect's structures and on the perfect cell, with the atoms held. Those are the states that were stable in r²SCAN or might become so, and the hybrid hasn't tested any other charge. The valence-band top is the perfect cell's highest level, moved by r²SCAN's step from its k-point to the true top, and the gap of 3.2 eV is DD-RSH-CAM's by our DFT code. DD-RSH-CAM's share of exact exchange falls from 100% at short range to 15% at long range, which is the inverse of the crystal's electronic permittivity, and is half way between at 0.4 Å.", "As the Fermi level rises through the gap, the defect's charge goes from +1 to −1. (+1/−1) lies 2.45 eV above the valence-band top and 0.78 eV below the conduction-band bottom. It takes more than one electron at once (negative U), and there the charge 0 lies 0.44 eV higher.", "Counting from the valence-band top, the study from r²SCAN's energies, in HSE06's gap of 2.8 eV, has (+1/−1) at 2.04 eV. That puts (+1/−1) 0.78 eV below HSE06's conduction-band bottom.", "At a charge of +1, it has 4 S at 2.16 Å, where Ga had 4 S at 2.29 Å. At a charge of −1, it has 3 S at 2.18 to 2.29 Å and 1 Ag at 2.41 Å, where Ga had 4 S at 2.29 Å (of which 1 S is now 3.70 Å away), and lies 1.5 Å off the site, and one S atom has moved 0.8 Å off its site."]}, "run_times": {"this_property": ["Our DFT code, r²SCAN DFPT permittivity and Born charges with their ground state (8 atoms, 5×5×5 k-mesh, further k-points of its own for the field's response): 11 s on 16 vCPUs (AMD EPYC).", "Our DFT code, RPA@r²SCAN dielectric matrix at one q-point with its ground state (8 atoms, 4 k-points, 627 empty bands, 150 eV screening cutoff): 6 s on 16 vCPUs (AMD EPYC).", "Our DFT code, DD-RSH-CAM single point (8 atoms, 4×4×4 k-mesh): 24 s on 16 vCPUs (AMD EPYC).", "Our DFT code, DD-RSH-CAM's screened stand-in single point with band energies (8 atoms, 4×4×4 k-mesh, bands at 1 k-point): 30 s on 16 vCPUs (AMD EPYC).", "Our DFT code, r²SCAN single point (8 atoms, 4×4×4 k-mesh): 8 s on 4 vCPUs (AMD EPYC).", "Our DFT code, HSE06 single point with band energies (8 atoms, 4×4×4 k-mesh, bands at 1 k-point): 25 s on 16 vCPUs (AMD EPYC).", "Our DFT code, r²SCAN single point with band energies (8 atoms, 5×5×5 k-mesh, bands at 4 k-points): 7 s on 4 vCPUs (AMD EPYC).", "Our DFT code, r²SCAN DFPT Γ-point phonons, permittivity and Born charges with their ground state (8 atoms, 5×5×5 k-mesh, further k-points of its own for the field's response): 21 s on 16 vCPUs (AMD EPYC).", "pydefect, finite-size charge corrections, 18 runs: 2 s each on 4 vCPUs, summing to 36 s.", "Its runs, timed or not, include those on the perfect crystal, and the semilocal search for the defect's structures."]}}